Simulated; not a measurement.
{"formula": "CaSn2Te3", "space_group": "Immm", "property": "spin–orbit splittings at the band edges", "method": {"name": "r²SCAN with spin–orbit coupling", "program": "dft", "known_error": "In our tests on 11 semiconductors with no atom heavier than tellurium, r²SCAN's split-off energies were typically 5% under the measured ones (in Carrier and Wei, arXiv:cond-mat/0403409), while its gaps are usually too narrow, and its spin splittings have had only one test against measurement (Sakano et al., arXiv:1205.3005)."}, "notes": ["The bands, and so the gap, were made self-consistent with spin–orbit coupling, with no atom moved.", "The crystal has an inversion, which with time reversal keeps every level twofold, so no band's spins are split.", "Coordinates of k are in the reciprocal axes of the conventional cell.", "The remaining notes are on the crystal's structure and ground state.", "Without spin–orbit coupling, a narrow gap in r²SCAN+rVV10 of a compound of Sb, Te, Hg or Tl can be too wide as well as too narrow.", "With spin–orbit coupling a gap in r²SCAN+rVV10 is usually too narrow, so it needn't be nearer the real one than the gap without."], "structure": {"cell": {"a": 4.492, "b": 6.334, "c": 13.536}, "sites": [["Ca", "2a", 0, 0, 0], ["Sn", "4i", 0, 0, 0.3339], ["Te", "2d", 0.5, 0, 0.5], ["Te", "4j", 0.5, 0, 0.1668]], "relaxed_in": "r²SCAN+rVV10", "starting_structure": "a calculated one from the Alexandria database"}, "values": {"r²SCAN_gap_without_the_coupling_eV": 0.73, "r²SCAN_gap_with_the_coupling_eV": 0.6, "valence_top_at": "near k = (0, 0.58, 0)", "conduction_bottom_at": "near k = (0, 0.58, 0)", "valence_spin_splitting_meV": 0, "valence_spin_splitting_coefficient_α_eV_Å": 0, "conduction_spin_splitting_meV": 0, "conduction_spin_splitting_coefficient_α_eV_Å": 0}, "ground_state": {"method": "r²SCAN+rVV10", "program": "dft", "energy_above_hull_meV_per_atom": 28, "magnetic_order": "none"}, "notes_on_the_results": {"notes": ["Without the coupling, neither edge is a threefold level that lies clear of the other bands, so no split-off energy is given."]}, "run_times": {"this_property": ["r²SCAN single point, 2 runs (6 atoms): 7 s (48 k-points) and 10 s (192 k-points) on 4 vCPUs (AMD EPYC).", "r²SCAN single point with band energies, 4 runs (6 atoms, 135 k-points): from 11 s (bands at 36 k-points) to 16 s (bands at 110 k-points) on 4 vCPUs (AMD EPYC), summing to 51 s.", "r²SCAN+SOC single point with band energies (6 atoms, 72 k-points, with a search for the band edges over many further k-points): 10 s on 16 vCPUs (AMD EPYC).", "Together these used 7.2 vCPU-minutes."]}}